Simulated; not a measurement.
{"formula": "W3MoS8", "space_group": "P-6m2", "property": "point defect", "of": {"defect": "W vacancy", "site": ["W", "1a", 0, 0, 0]}, "method": {"name": "HSE06 supercell at one k-point, with the atoms relaxed from where r²SCAN+rVV10 left them after a search in PBEsol, and corrected for its size, with r²SCAN+rVV10's changes of energy in a larger supercell of 228 atoms", "program": "VASP 6.6.1, with our DFT code for the band gap and the permittivities, and pydefect 0.10.1 for the correction", "known_error": "This sort of defect wasn't checked systematically, but donors' levels deeper than 0.1 eV were 0.3 eV from measured ones on average, and anion vacancies' 0.5 eV; those tests had no larger supercell and no relaxation in the hybrid."}, "notes": ["An element's sites are numbered in the order in which the structure lists them."], "caution": "Some of these results are doubtful; see the notes after them.", "values": {"stable_charges": null, "transition_levels": null}, "structure": {"cell": {"a": 3.171, "c": 24.954}, "sites": [["W", "1a", 0, 0, 0], ["W", "2h", "1/3", "2/3", 0.2503], ["Mo", "1b", 0, 0, 0.5], ["S", "2g", 0, 0, 0.1877], ["S", "2g", 0, 0, 0.3129], ["S", "2h", "1/3", "2/3", 0.0626], ["S", "2h", "1/3", "2/3", 0.4376]], "relaxed_in": "r²SCAN+rVV10", "starting_structure": "an ordered model of a disordered alloy, made by putting other elements into a structure from the Materials Project or the Crystallography Open Database and relaxing it with the learned potential PET-OMat"}, "ground_state": {"method": "r²SCAN+rVV10", "program": "our DFT code", "energy_above_hull_meV_per_atom": 0, "magnetic_order": "none"}, "notes_on_the_results": {"notes": ["Charges from +2 to −4 were calculated, in a supercell of 108 atoms whose images lie 9.5 Å apart. There, at one mean-value k-point, away from Γ, VASP relaxed 78 defect structures with PBEsol, and then, with r²SCAN+rVV10, the best at each charge that the defect held. A relaxation stops, often at its first step in the second functional, once it is predicted to gain under 4 meV more in the first or 8 meV in the second, and that gain is counted. One that runs out of steps may have up to 50 meV left. The size correction (after Kumagai and Oba) uses a static permittivity taken as 5.5 to 13.7 by axis. In our DFT code's perturbation theory with r²SCAN a polar vibration is too near zero in frequency to fix the permittivity, and that vibration is taken as real and very soft. Each of two sites of W had its own search through the charges. The numbers here are for the site W1, on which the defect costs least in r²SCAN+rVV10, to within 0.1 eV, in mid-gap.", "VASP then relaxed the perfect cell and three of the defect's structures in HSE06, on the same lattice but without dispersion forces. The perfect cell's atoms moved by up to 0.02 Å, which gained 0.33 eV, and the defect's structures were given the same moves beforehand. The valence-band top is the perfect cell's highest level, moved by r²SCAN's step from its k-point to the true top. The gap of 1.23 eV is HSE06's by our DFT code on r²SCAN's structure, less the 0.08 eV by which relaxing narrowed it at the cell's k-point. These values leave out spin–orbit coupling, which narrows the ground state's gap by 0.02 eV.", "With r²SCAN+rVV10, VASP also relaxed the states that are stable or nearly so in a larger supercell, of 228 atoms whose images lie 13.8 Å apart, and corrected them likewise. That changed their energies by −0.03 eV at 0, −0.04 eV at −1 and +0.24 eV at −2. HSE06 wasn't run in that cell, and its energies at those charges are given the same changes. A still larger cell might move a level by up to as much again, either way.", "Its levels in HSE06 aren't settled, since not every run finished soundly.", "Counting from the valence-band top, the study from r²SCAN+rVV10's energies, in HSE06's gap of 1.31 eV on r²SCAN's structure, has (0/−1) at 0.37 eV; (−1/−2) at 0.96 eV.", "These further numbers aren't settled. By HSE06's own states, at 0 and −1, (0/−1) lies 0.33 eV above the valence-band top.", "The remaining notes are on the crystal's structure and ground state.", "At its size, the gap in r²SCAN+rVV10 is typically 20 to 40% too narrow, by our tests, and can be under half the real one."]}, "run_times": {"this_property": ["Our DFT code, r²SCAN single point, 2 runs (12 atoms): 8 s (49 k-points) and 18 s (288 k-points) on 4 vCPUs (AMD EPYC).", "Our DFT code, r²SCAN single point with band energies (12 atoms, 200 k-points, bands at 91 k-points): 10 s on 16 vCPUs (AMD EPYC).", "Our DFT code, r²SCAN single point with band energies, 2 runs (12 atoms): 12 s (162 k-points, bands at 4 k-points) and 16 s (200 k-points, bands at 13 k-points) on 4 vCPUs (AMD EPYC).", "Our DFT code, HSE06 single point with band energies (12 atoms, 162 k-points, bands at 1 k-point): 61 s on 16 vCPUs (AMD EPYC).", "Our DFT code, HSE06 single point (12 atoms, 162 k-points): 59 s on 16 vCPUs (AMD EPYC).", "Our DFT code, r²SCAN DFPT Γ-point phonons, permittivity and Born charges with their ground state (12 atoms, 162 k-points, further k-points of its own for the field's response): 52 s on 16 vCPUs (AMD EPYC).", "pydefect, finite-size charge corrections, 68 runs: 2 to 5 s each on 4 vCPUs, summing to 3.3 min.", "Its runs, timed or not, include those on the perfect crystal, and the semilocal search for the defect's structures."]}}